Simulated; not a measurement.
{"property": "core-level binding energies and their shifts (XPS)", "surface": "bare Ir(111)", "species": "What this step leaves on the surface.", "step": "Dissociative adsorption, on bare Ir(111): MoO₂Cl₂ dissociates at its bond to O", "equation": "MoO₂Cl₂ → MoOCl₂* + O*", "notation": "A star marks what is bound to the surface.", "molecules": ["MoO₂Cl₂, dichlorodioxomolybdenum"], "structure_from": "r²SCAN+rVV10 in our DFT code relaxed it, after a search with a learned potential. In that functional the step's energy is -1.64 eV, where a negative one is downhill. That doesn't show that the step occurs, and the product may have lower forms.", "series": ["Core levels after a step on several surfaces: MoO₂Cl₂ dissociates at its bond to O, changing the surface", "Core levels after a step on bare Ir(111): MoO₂Cl₂ dissociates at its bond to L, changing which ligand L reacts"], "slab": "The slab was cut from the bulk crystal, with 4 atomic layers. The lowest 2 are held at the bulk's places. Here its cell has 64 Ir, Mo, 2 O and 2 Cl in all, on 1.02 nm², which makes 0.98 of the added species per nm².", "definition": "A binding energy is the energy that takes one electron out of that atom's core shell, with the other electrons relaxed and the nuclei held, as in the main line of an X-ray photoelectron spectrum (XPS). It counts from the Fermi level. For a shift from a gas, the clean face's work function is added. A shift is this line less the other, so that a positive one is a higher binding energy. Its initial-state part is the change in the depth of the shell's Kohn–Sham level without a hole, and its final-state part is the rest, which is negative where the hole is better screened. Satellites, multiplets and vibrations are left out.", "method": "Plane-wave PAW DFT in VASP 6.6.1, in r²SCAN, RPBE and PBEsol, all on that one structure, with a cutoff of 450 eV, real-space projectors, Gaussian smearing of 0.15 eV, a shifted 3×3 mesh, and the Coulomb kernel cut off across the vacuum. The PAW files are Ir, Mo_sv, O and Cl_GW. Each energy is the difference of two self-consistent total energies, with and without the hole (ΔSCF). The hole is spherical and has no spin, and the rest of the core is frozen. The runs have no spin. The electron goes to the Fermi level. Our own classical correction, for a charge and its mirror image with the calculated dipole, takes out the repulsion of the hole's periodic images. Charges are Bader's, from critic2, and count the hole's own. They're only a rough guide to a shift, since a hole makes its atom's basin swell, and the border between two atoms of one element moves easily. So a species' gain of Bader electrons overstates what the hole draws from the slab, most of all where its atom is bonded to the surface. A bond here is a distance within about 0.4 Å of the sum of two covalent radii.", "scale": "The calculation gives only differences, so each functional is made to match one measured line of each element, which no shift depends on: Mo 3d5/2 at 227.9 eV from the Fermi level in molybdenum (as given by the X-Ray Data Booklet); Cl 2p3/2 at 207.39 eV in HCl gas (as given by Beach, 1985); O 1s at 539.9 eV in H2O gas (as given by Ozaki et al., 2016); Ir 4f7/2 at 60.8 eV from the Fermi level in iridium (as given by the X-Ray Data Booklet).", "known_errors": "Our lab check was on faces of metals, clean and with atoms or small molecules. r²SCAN missed 19 measured shifts of the substrate's own top atoms by 0.07 eV on average, or 20% of their mean size (RPBE by 0.06 eV and PBEsol by 0.06 eV), and by 0.1 at most, and had the right sign in 15 of the 15 of 0.2 eV or more. It missed 34 binding energies by 0.20 eV on average, or 0.05% (RPBE by 0.26 eV and PBEsol by 0.27 eV), and by 0.7 at most. In a change of those from one species or surface to another it missed by 0.29 eV, or 23% of the changes' mean size. That met our own marks. It had no case like this one, with such a species on this sort of substrate, so these values' errors may be larger. A transition metal's own line in a compound is less sure: r²SCAN missed 6 measured shifts of Ti, Cr, Fe and Co between gases by 0.45 eV on average, or 18% (HSE06 by 0.30 eV). The scale of Mo is set in a metallic crystal, and carries over to other materials less well. On such scales r²SCAN's binding energies of gases were off from measurements by -0.1 to +0.1 eV for Sn, -1.2 to -0.3 eV for Ti, -1.1 to -0.3 eV for Cr, +0.3 to +0.4 eV for Fe and +0.2 to +0.9 eV for Co (at most 0.3%), and no other element was tested. A distance between such a line and another element's has that error too, and shifts between like compounds should be surer. On the molecules by which we chose the PAW files, r²SCAN's shifts differed on average from those of all-electron PySCF, whose whole core relaxes, by 0.17 eV for Mo (3%; 4 molecules; 0.04 eV in the final-state part alone), 0.09 eV for Cl (3%; 7 molecules; 0.03 eV in the final-state part alone) and 0.03 eV for O (2%; 8 molecules; 0.05 eV in the final-state part alone). No all-electron calculation has tested the frozen core of Ir. In tests on Al, Cu or Ru, a line moved by 0.02 eV on average and 0.07 at most with the holes twice as far apart, at the same coverage (6 holes, in PBEsol); by 0.01 eV on average and 0.02 at most with a finer k-mesh (6 holes, in PBEsol); by 0.04 eV on average and 0.14 at most with a cutoff of 600 eV and exact projectors (6 holes, in r²SCAN). At the top of a tall species the holes' distance moved one by 0.11 eV. No thicker slab of a metal was tested. No shift of a surface species from a free molecule was checked against measurements, and such a one also has the error of the face's vacuum level. The lines are for this coverage, and include the field of the species in the other cells. In three PBEsol tests outside metals, a quarter of the coverage moved a line by 0.14 to 0.37 eV, or 14 to 27% of the species' change to the vacuum level. A line also depends on its structure: bonds 0.02 Å shorter moved one molecule's Hf 4f by 0.22 eV.", "substrate": {"about": "Its own lines are of a hole in a supercell of 64 atoms of the bulk crystal, at the slab's calculated lattice. The scales' crystals have lattices of their own, so even a pure metal's line can differ a little from the one that sets its scale.", "binding_energy_eV": {"Ir 4f7/2": {"r²SCAN": 60.81, "RPBE": 60.81, "PBEsol": 60.81}}, "clean_face's_work_function_eV": {"r²SCAN": 5.56, "RPBE": 5.35, "PBEsol": 5.64}, "work_function_with_the_species_in_r²SCAN_eV": 5.47}, "lines": [{"line": "Mo 3d5/2", "atom": "Mo1", "which_is": "Mo in Cl2MoO, bonded to O and 2 Cl, and to 2 Ir of the surface", "atoms_like_it_with_itself": 1, "bond_lengths_ang": {"O": [1.74], "Cl": [2.26, 2.34], "surface Ir": [2.37, 2.73]}, "height_over_the_clean_face's_outermost_heavy_atom_ang": 2.1, "binding_energy_eV": {"r²SCAN": 229.36, "RPBE": 229.2, "PBEsol": 229.19}, "shifts": [{"from": "free MoO2Cl2's Mo bonded to 2 O and 2 Cl", "eV": {"r²SCAN": -4.7, "RPBE": -4.6, "PBEsol": -4.31}, "initial-state_part_in_r²SCAN_eV": -0.6, "final-state_part_in_r²SCAN_eV": -4.1}], "in_r²SCAN": {"bader_charge_without_and_with_the_hole_e": [1.79, 1.33], "species'_gain_of_bader_electrons_with_the_hole": 1.25, "correction_for_the_hole's_images_already_included_eV": 0.0}}, {"line": "Cl 2p3/2", "atom": "Cl2", "which_is": "Cl in Cl2MoO, bonded to Mo, and to Ir of the surface", "atoms_like_it_with_itself": 1, "bond_lengths_ang": {"Mo": [2.34], "surface Ir": [2.5]}, "height_over_the_clean_face's_outermost_heavy_atom_ang": 2.6, "binding_energy_eV": {"r²SCAN": 198.64, "RPBE": 198.68, "PBEsol": 198.71}, "shifts": [{"from": "free MoO2Cl2's Cl bonded to Mo", "eV": {"r²SCAN": -2.35, "RPBE": -2.39, "PBEsol": -2.21}, "initial-state_part_in_r²SCAN_eV": 0.75, "final-state_part_in_r²SCAN_eV": -3.1}], "in_r²SCAN": {"bader_charge_without_and_with_the_hole_e": [-0.42, 0.01], "species'_gain_of_bader_electrons_with_the_hole": 0.74, "correction_for_the_hole's_images_already_included_eV": -0.01}}, {"line": "O 1s", "atom": "O3", "which_is": "O, bonded to 3 Ir of the surface", "atoms_like_it_with_itself": 1, "bond_lengths_ang": {"surface Ir": [2.03, 2.04, 2.04]}, "height_over_the_clean_face's_outermost_heavy_atom_ang": 1.3, "binding_energy_eV": {"r²SCAN": 530.1, "RPBE": 530.25, "PBEsol": 530.47}, "shifts": [{"from": "free MoO2Cl2's O bonded to Mo", "eV": {"r²SCAN": -2.73, "RPBE": -2.65, "PBEsol": -2.36}, "initial-state_part_in_r²SCAN_eV": 0.79, "final-state_part_in_r²SCAN_eV": -3.52}], "in_r²SCAN": {"bader_charge_without_and_with_the_hole_e": [-0.77, -0.62], "species'_gain_of_bader_electrons_with_the_hole": 0.87, "correction_for_the_hole's_images_already_included_eV": 0.0}}, {"line": "O 1s", "atom": "O4", "which_is": "O in Cl2MoO, bonded to Mo, and to Ir of the surface", "atoms_like_it_with_itself": 1, "bond_lengths_ang": {"Mo": [1.74], "surface Ir": [2.14]}, "height_over_the_clean_face's_outermost_heavy_atom_ang": 2.2, "binding_energy_eV": {"r²SCAN": 530.31, "RPBE": 530.35, "PBEsol": 530.53}, "shifts": [{"from": "free MoO2Cl2's O bonded to Mo", "eV": {"r²SCAN": -2.52, "RPBE": -2.55, "PBEsol": -2.29}, "initial-state_part_in_r²SCAN_eV": 0.64, "final-state_part_in_r²SCAN_eV": -3.16}], "in_r²SCAN": {"bader_charge_without_and_with_the_hole_e": [-0.81, -0.61], "species'_gain_of_bader_electrons_with_the_hole": 0.9, "correction_for_the_hole's_images_already_included_eV": 0.0}}, {"line": "Cl 2p3/2", "atom": "Cl5", "which_is": "Cl in Cl2MoO, bonded to Mo", "atoms_like_it_with_itself": 1, "bond_lengths_ang": {"Mo": [2.26]}, "height_over_the_clean_face's_outermost_heavy_atom_ang": 3.8, "binding_energy_eV": {"r²SCAN": 198.17, "RPBE": 198.23, "PBEsol": 198.24}, "shifts": [{"from": "free MoO2Cl2's Cl bonded to Mo", "eV": {"r²SCAN": -2.81, "RPBE": -2.84, "PBEsol": -2.69}, "initial-state_part_in_r²SCAN_eV": -0.23, "final-state_part_in_r²SCAN_eV": -2.58}], "in_r²SCAN": {"bader_charge_without_and_with_the_hole_e": [-0.48, 0.04], "species'_gain_of_bader_electrons_with_the_hole": 0.8, "correction_for_the_hole's_images_already_included_eV": -0.07}}, {"line": "Ir 4f7/2", "atom": "Ir6", "which_is": "surface Ir bonded to 9 Ir, and to Cl and Mo of the species", "atoms_like_it_with_itself": 1, "bond_lengths_ang": {"Ir": "2.66 to 2.82", "species Cl": [2.5], "species Mo": [2.73]}, "height_over_the_clean_face's_outermost_heavy_atom_ang": 0.1, "binding_energy_eV": {"r²SCAN": 60.58, "RPBE": 60.58, "PBEsol": 60.59}, "shifts": [{"from": "the substrate's own line", "eV": {"r²SCAN": -0.23, "RPBE": -0.23, "PBEsol": -0.22}, "initial-state_part_in_r²SCAN_eV": -0.22, "final-state_part_in_r²SCAN_eV": -0.01}], "in_r²SCAN": {"bader_charge_without_and_with_the_hole_e": [-0.04, -0.19], "correction_for_the_hole's_images_already_included_eV": 0.0}}, {"line": "Ir 4f7/2", "atom": "Ir7", "which_is": "surface Ir bonded to 9 Ir, and to O of the species", "atoms_like_it_with_itself": 4, "bond_lengths_ang": {"Ir": "2.66 to 2.84", "species O": [2.14]}, "height_over_the_clean_face's_outermost_heavy_atom_ang": 0.1, "binding_energy_eV": {"r²SCAN": 60.58, "RPBE": 60.58, "PBEsol": 60.59}, "shifts": [{"from": "the substrate's own line", "eV": {"r²SCAN": -0.23, "RPBE": -0.23, "PBEsol": -0.21}, "initial-state_part_in_r²SCAN_eV": -0.23, "final-state_part_in_r²SCAN_eV": 0.0}], "in_r²SCAN": {"bader_charge_without_and_with_the_hole_e": [0.1, -0.07], "range_of_the_like_atoms'_initial-state_shifts_from_this_one_eV": [-0.05, 0.05], "correction_for_the_hole's_images_already_included_eV": 0.0}}, {"line": "Ir 4f7/2", "atom": "Ir8", "which_is": "surface Ir bonded to 9 Ir, and to Mo of the species", "atoms_like_it_with_itself": 1, "bond_lengths_ang": {"Ir": "2.65 to 2.84", "species Mo": [2.37]}, "height_over_the_clean_face's_outermost_heavy_atom_ang": 0.1, "binding_energy_eV": {"r²SCAN": 60.81, "RPBE": 60.78, "PBEsol": 60.77}, "shifts": [{"from": "the substrate's own line", "eV": {"r²SCAN": 0.0, "RPBE": -0.03, "PBEsol": -0.04}, "initial-state_part_in_r²SCAN_eV": -0.16, "final-state_part_in_r²SCAN_eV": 0.16}], "in_r²SCAN": {"bader_charge_without_and_with_the_hole_e": [-0.26, -0.4], "correction_for_the_hole's_images_already_included_eV": 0.0}}], "agreement_of_the_functionals": {"shifts_whose_sign_they_agree_on": 7, "shifts_whose_sign_they_disagree_on": 0, "other_shifts_within_0.1_eV_of_zero_in_one_or_more": 1, "their_mean_span": "0.18 eV, or 9% of the shifts' mean size"}, "clean_face's_top_atoms'_binding_energies_in_r²SCAN_eV": ["Ir bonded to 9 Ir, 0.0 Å deep: 60.34", "Ir bonded to 12 Ir, 2.2 Å deep: 60.96"], "structure": {"about": "In Å, with z along the outward normal. The atoms with lines are numbered, and the rest of the species and the slab's nearest atoms follow.", "cell_ang": [[10.844, 0.0, 0.0], [-5.422, 9.391, 0.0], [0.0, 0.0, 21.0]], "atoms": ["Mo1 0.00 0.00 0.00", "Cl2 0.31 2.27 0.46", "O3 1.75 -3.72 -0.82", "O4 1.56 -0.77 0.04", "Cl5 -1.39 -0.55 1.69", "Ir6 0.38 1.82 -1.99", "Ir7 1.80 -0.58 -2.08", "Ir8 -1.03 -0.62 -2.05", "Ir 1.74 -5.31 -2.08", "Ir 0.35 -2.97 -2.11", "Ir 3.14 -2.94 -2.09", "Ir -2.33 -2.94 -2.16", "Ir 3.06 0.19 -4.29", "Ir -0.94 4.12 -2.16", "Ir 4.47 -0.59 -2.16", "Ir -3.69 -0.59 -2.15", "Ir 1.75 4.14 -2.16", "Ir 3.13 1.77 -2.16", "Ir -0.95 -2.15 -4.31", "Ir 1.73 -2.15 -4.32", "Ir 0.37 0.21 -4.28", "Ir -2.32 0.20 -4.33", "Ir -2.37 1.78 -2.15", "Ir 1.73 2.54 -4.31", "Ir -0.97 2.54 -4.31", "Ir 4.41 4.08 -2.15"]}, "run_times": ["the ground state of a slab in VASP, in PBEsol and then RPBE and then r²SCAN (69 atoms): 3,048 s on 16 vCPUs (AMD EPYC).", "a core hole of a slab in VASP, in PBEsol and then RPBE and then r²SCAN, 8 runs (69 atoms): 2,101 to 2,523 s each on 16 vCPUs (AMD EPYC, Intel Xeon)."]}